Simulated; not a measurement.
{"formula": "V4GeSiN2", "space_group": "P-6m2", "property": "plasma frequency and Fermi velocity", "method": {"name": "r²SCAN", "program": "The DFT code and BoltzTraP2 26.3.1", "known_error": "In our tests on 28 metals, its plasma frequencies missed the measured ones by 13% in the median and were mostly too high, most of all in the magnets Fe and FeSn, at 1.7 and 2.6 times the measured."}, "notes": ["BoltzTraP2 interpolated the bands from 208 irreducible k-points. The sums over the Fermi surface are at 300 K, without spin–orbit coupling. The plasma frequency is Drude's, unscreened. All electrons are taken to have one mean free path λ, which isn't calculated. Correlations that make electrons heavier are left out.", "These are the figures of the magnetic order that is given, and can change much with that order.", "The remaining notes are on the crystal's structure and ground state.", "r²SCAN can give a metal moments that are too large, or that the real one lacks, and can choose the wrong order."], "structure": {"cell": {"a": 2.963, "c": 12.178}, "sites": [["V", "2g", 0, 0, 0.3406], ["V", "2h", "1/3", "2/3", 0.1663], ["Ge", "1a", 0, 0, 0], ["Si", "1d", "1/3", "2/3", 0.5], ["N", "2i", "2/3", "1/3", 0.2523]], "relaxed_in": "r²SCAN", "starting_structure": "a calculated one from the Open Quantum Materials Database"}, "values": {"plasma_frequency_eV": 3.27, "rms_fermi_velocity_1e5_m_per_s": 3.28, "resistivity_times_mean_free_path_1e-16_ohm_m2": 16.8, "lowest_plasma_frequency_eV": 2.49, "highest_plasma_frequency_eV": 3.6, "resistivity_times_mean_free_path_along_best_axis_1e-16_ohm_m2": 13.6, "resistivity_times_mean_free_path_along_worst_axis_1e-16_ohm_m2": 31.8, "spin_polarisation_of_current_percent": 1}, "ground_state": {"method": "r²SCAN", "program": "dft", "energy_above_hull_meV_per_atom": 111, "magnetic_order": "ferrimagnetic"}, "notes_on_the_results": {"notes": ["The plasma frequency is 3.60 eV in the ab plane and 2.49 along c, with a root mean square of 3.27.", "The resistivity times λ is 13.6 × 10⁻¹⁶ Ω m² in the ab plane and 31.8 along c, with a harmonic mean of 16.8.", "The mean plasma frequency is 2.32 eV for the majority spin and 2.30 eV for the minority spin, which add in squares. In these sums the two spins have 0.26 and 0.18 states per eV and atom, with root-mean-square velocities of 3.03 and 3.60 × 10⁵ m/s. With one relaxation time, the current's spin polarisation is 1%, in favour of the majority spin."]}, "run_times": {"this_property": ["r²SCAN single point with band energies, 3 runs (8 atoms, 1,296 k-points, spin-polarised): from 13 s (bands at 90 k-points) to 21 s (bands at 320 k-points) on 16 vCPUs (AMD EPYC), summing to 49 s.", "BoltzTraP2, band interpolation and Boltzmann transport, 2 runs (8 atoms, 12 bands): 7 s (208 irreducible k-points) and 8 s (90 irreducible k-points) on 4 vCPUs (AMD EPYC).", "Together these used 14 vCPU-minutes."]}}